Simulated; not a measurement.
{"formula": "MgTiAg2", "space_group": "Fm-3m", "property": "optical response and colour of a metal", "method": {"name": "r²SCAN", "program": "dft", "known_error": "In our tests on 21 metals, its reflectance near 633 nm missed the measured one by 4 percentage points in the median, but by 19 to 28 in copper, TiN and AuAl₂, and in an earlier test by 38 in VN."}, "notes": ["The spectrum is that of independent particles, without local fields or spin–orbit coupling. The free electrons' damping isn't calculated, but taken as 0.1 eV. The transitions between bands are smeared by 0.1 eV, and their lifetimes, which would smooth peaks and dips, are left out.", "A reflectance is a flat surface's at normal incidence, and the colour is that of its mirror reflection in daylight. They and ε are means over polarisations. The film is free-standing and has that mean ε, and the sunlight is AM1.5G. The sphere is far smaller than the wavelength, and a value for a range is a mean over photon energy. The dip is the lowest clear local minimum from 390 to 750 nm, and its place is only rough.", "The lowest plasmon is taken as the first energy at which ε₁ rises through zero with an ε₂ under 2, or under 5 if that zero is sharp. The strongest peak of energy loss can lie far higher. Over 8 eV ε₁ often grazes zero, so the plasmon can be many eV wide, and another zero could have counted. Its energy hasn't been tested against measurement."], "caution": "Some of these results are doubtful; see the notes after them.", "structure": {"cell": {"a": 6.546}, "sites": [["Mg", "4a", 0, 0, 0], ["Ti", "4b", 0.5, 0.5, 0.5], ["Ag", "8c", 0.25, 0.25, 0.25]], "relaxed_in": "r²SCAN", "starting_structure": "a calculated one from the Alexandria database"}, "values": {"unscreened_plasma_energy_of_free_electrons_eV": 3.49, "polarisation_of_plasmon_and_onset": "in the direction in which the crystal conducts best", "lowest_plasmon_eV": 9.92, "interband_onset_eV": null, "reflectance_percent": {"450 nm": 44, "550 nm": 53, "633 nm": 55, "650 nm": 55}, "permittivity_at_633_nm": {"ε1": -2.4, "ε2": 18}, "dip_in_reflectance": {"wavelength_nm": 430, "reflectance_percent": 42}, "interband_ε2": {"0.5 eV": 49, "0.75 eV": 43, "1 eV": 33, "1.25 eV": 22, "1.5 eV": 22, "2 eV": 18, "3 eV": 11, "5 eV": 11}, "plasmonic_quality_−ε1/ε2_at_633_nm": 0.13, "colour_CIELAB": {"L*": 78, "a*": -1, "b*": 8, "C*": 8}, "sunlight_absorbed_by_an_opaque_piece_percent": 44, "daylight_through_a_10_nm_film_percent": 29, "width_of_hyperbolic_range_eV": null, "absorption_of_a_small_sphere_in_water_um2_per_um3": {"400 to 700 nm": 20, "700 to 1350 nm": 6.1}, "mean_interband_ε2_from_800_to_2500_nm": 32}, "ground_state": {"method": "r²SCAN", "program": "dft", "energy_above_hull_meV_per_atom": 117, "magnetic_order": "antiferromagnetic"}, "notes_on_the_results": {"notes": ["The free electrons' plasma energy is 3.49 eV (3.8 along c, 3.3 along b and 3.3 along a). The plasmon is given for light polarised in the direction in which the crystal conducts best. That polarisation's ε₁ first rises through zero at 1.24 eV, but with an ε₂ of 19 that is too damped to count as a plasmon. The lowest zero that is sharp, or has little loss, is the plasmon at 9.92 eV.", "Up to 8 eV, the mean ε₂ of the transitions between bands has a local peak of 11 at 5.0 eV. For light polarised in the direction in which the crystal conducts best, the ε₂ of the transitions between bands is already over 1 at 0.3 eV, the lowest energy that is looked at, so no onset is given. A clear window, in which it stays under 1 just above the plasmon, is looked for only where the plasmon lies under 5 eV.", "At 633 nm, depending on the polarisation, the reflectance runs from 54 to 56%, a contrast of 2 points.", "Between 0.5 and 5 eV, a small sphere of it in water absorbs with its most prominent peak at 4.03 eV, where its cross-section for each volume is 66 μm² per μm³ and ε is −1.0 + 5.4i. The sphere's plasmon needs ε₁ near −3.5 and a small ε₂.", "From 1.25 eV to 1.49 eV, ε₁ is negative for one polarisation and positive for another, and that is the widest of several such stretches. But to count as hyperbolic it has to be larger in size than ε₂ in both, and no such range is 0.05 eV wide. Within that stretch it comes nearest at 1.36 eV, where ε is −3.3 + 22i along a and 2.9 + 22i along c.", "r²SCAN puts the filled d bands of Ag too high, so any transitions from them begin too low, in a true metal by some tenths of an eV. These are the figures of the magnetic order that is given, and can change much with that order. The plasma energy and colour can be far off if the moments are false. Its magnetic order, with its orbitals, has less symmetry than the structure, and so adds to any difference between polarisations. Domains, or warmth, would average that part out.", "The order of its spins splits polarisations that the structure makes alike, so its contrast between polarisations and any hyperbolic range may owe something to that order, and aren't given as values.", "The remaining notes are on the crystal's structure and ground state.", "Only some starts reach its moments, and DFT often gives such a metal moments that the real one lacks, so this one's may not be real.", "In its magnetic order, a distortion strains the crystal by up to 0.5%, which is averaged out in the structure that is given."]}, "run_times": {"this_property": ["r²SCAN single point with independent-particle optics (8 atoms, 640 k-points, 320-point k-mesh for the optics, 114 bands, k·p interpolation between the k-points, spin-polarised): 4.0 min on 4 vCPUs (Intel Xeon)."]}}